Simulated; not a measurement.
{"title": "Diffusion of Rh through V₂N, by V vacancies", "series": ["Guests in V₂N, on the V site", "Rh in conducting nitrides, on a metal's site"], "method": "Plane-wave PAW DFT in our DFT code, in a neutral periodic cell of the ideal crystal, of fixed size, at 0 K, with no zero-point energy or spin–orbit coupling. The learned potential PET-MAD-S 1.6 proposed starting structures, and gives none of the values. r²SCAN relaxed them with quicker settings: a 2×2×2 k-mesh, a smearing of 0.2 eV, coarser grids, larger cores for a host's late metals, and plane waves that fade out around 390 eV. r²SCAN's energies are single points at those structures, on a 6×6×6 mesh (interpolated from a coarser one) with that cutoff at 510 eV and a search for lower electronic and magnetic states, and are extrapolated from a smearing of 0.1 eV to none. PBEsol, RPBE and optB86b-vdW gave single points on the coarse mesh, with spin only where r²SCAN has moments and with those structures stretched to each one's own lattice, and take r²SCAN's correction for the mesh.", "search": "The potential found 23 forms and tried 93 paths between them. r²SCAN then made 15 relaxations, screened the saddles that could matter by single points, and made 16 climbing-image elastic bands, from bent starts. No saddle's vibrations were calculated. The search allows one vacancy, within 5.0 Å of the guest, and at most one host atom on a wrong site, so it leaves out clusters of vacancies. This is diffusion through the perfect lattice, while in a real film grain boundaries are often much faster.", "definitions": "The migration barrier is the highest saddle of the lowest path found on which the guest can travel without end, over the defect's lowest form. The pair has to travel as a whole, so the vacancy must also get round the guest, or leave it and come back. A binding energy is positive where the two attract. The activation energies are the highest saddle over the lone guest on its site, with and without the cost of making the vacancy, and hold at low temperature while few guests are paired. But where a vacancy costs less than the binding energy, most guests on these sites are paired in equilibrium, so the one with equilibrium vacancies counts from the pair, and equals the migration barrier. Clusters aren't allowed for. A guest that prefers another sort of site has to pay that difference too. A removed host atom goes to a reservoir at either of two limits. Each is where the host meets that pure element (body-centred cubic V; N₂ gas) or, if that comes first, where the other element's vacancies cost nothing. Each method has its own limits, which are named as in r²SCAN. These are outer bounds, which ignore antisites, the host's other compounds and any that the guest would form. A relaxation volume is by how much the defect would swell the crystal at a fixed shape (which the bulk modulus also assumes), and directions are on the conventional cell's three axes.", "known_errors": "Against measurements, the main method's activation energies with equilibrium vacancies, taken at a pure element's chemical potential or midway between the two and not at these records' narrower limits, were 51% off on average (2.25 eV, and at worst 101% too high, for Mo in MoSi₂) for 10 cases in TiC, ZrC, NbC, NiAl, MoSi₂, TiSi₂, CoSi₂ and TiN, and 9 were too high. That misses our mark for the values. The other functionals erred alike. The cell's size and the search's limits explain a part. The rest, which wasn't tested, is probably that real samples are off stoichiometry, and diffuse by clusters of defects or along boundaries. So diffusion in a real film may be many decades faster. The barrier wasn't checked apart from the other terms. In tests, a final mesh 1.6 times as dense moved 9 barriers by 0.01 eV on average (0.4% of their size, and 0.03 eV at most), and 21 vacancies' formation energies by 0.03 eV on average (1.4% of their size, and 0.13 eV at most). Cells of twice the size moved 14 barriers by 0.09 eV on average (3.0% of their size, and 0.39 eV at most), and 12 vacancies' formation energies by 0.07 eV on average (2.3% of their size, and 0.29 eV at most). VASP in our DFT code's place moved 7 barriers by 0.01 eV on average (0.3% of their size, and 0.02 eV at most), and 4 vacancies' formation energies by 0.01 eV on average (0.3% of their size, and 0.02 eV at most). The search can miss a lower path or form. Of 53 routes that a test searched again, twice as hard and with other potentials, 4 ended with a saddle or a resting form over 0.1 eV lower, and 2 with one that much higher, by up to 23% of the barrier. Binding energies are less sure in proportion. The denser mesh moved 7 of them by 0.03 eV on average (9% of their size, and 0.06 eV at most), and the larger cells moved 10 by 0.04 eV (10%, and 0.14 eV at most).", "host": {"name": "V₂N", "structure": "ε-Fe₂N type, a hexagonal metal with half its octahedral holes filled", "space_group": "P-31m (162)", "r²SCAN lattice constants, Å": [4.876, 4.876, 4.515], "r²SCAN bulk modulus, GPa": 287, "supercell": "108 sites, at least 10.75 Å from their images", "formation energy, eV per atom": {"r²SCAN": -1.1, "PBEsol": -1.12, "RPBE": -0.85, "optB86b-vdW": -1.1}, "r²SCAN mean Bader charges, e": {"V": 0.89, "N": -1.79}, "r²SCAN chemical potentials, in eV from the pure elements'": {"V-rich": {"V": 0.0, "N": -3.29}, "N-rich": {"V": -1.64, "N": 0.0}}}, "values": {"migration barrier, eV": {"r²SCAN": 2.69, "PBEsol": 2.83, "RPBE": 2.61, "optB86b-vdW": 2.69}, "vacancy's formation energy, eV": {"against pure V": {"r²SCAN": 2.77, "PBEsol": 3.0, "RPBE": 2.48, "optB86b-vdW": 2.88}, "V-rich": {"r²SCAN": 2.77, "PBEsol": 3.0, "RPBE": 2.48, "optB86b-vdW": 2.88}, "N-rich": {"r²SCAN": 1.13, "PBEsol": 1.31, "RPBE": 1.21, "optB86b-vdW": 1.23}}, "activation energy with equilibrium vacancies, eV": {"V-rich": {"r²SCAN": 4.97, "PBEsol": 5.37, "RPBE": 4.66, "optB86b-vdW": 5.11}, "N-rich": {"r²SCAN": 3.33, "PBEsol": 3.69, "RPBE": 3.39, "optB86b-vdW": 3.47}}, "binding energy of the lowest pair, eV": {"r²SCAN": 0.49, "PBEsol": 0.46, "RPBE": 0.43, "optB86b-vdW": 0.45}, "activation energy at a fixed concentration of vacancies, eV": {"r²SCAN": 2.21, "PBEsol": 2.37, "RPBE": 2.18, "optB86b-vdW": 2.24}, "r²SCAN binding energy of a pair 4.51 Å apart, partly with the quicker settings, eV": 0.0, "the path's highest hop that moves the guest": {"in which": "the guest moves 2.78 Å", "its top over the lowest pair, eV": {"r²SCAN": 1.89, "PBEsol": 2.03, "RPBE": 1.77, "optB86b-vdW": 1.89}}, "directions": "That barrier is for travel within the (0 0 1) plane or any equivalent. A vacancy that goes further than 5.0 Å from the guest wasn't tried, and might open more directions at that barrier.", "migration barrier in all three dimensions (an upper bound), eV": {"r²SCAN": 2.88, "PBEsol": 2.91, "RPBE": 2.69, "optB86b-vdW": 2.81}, "agreement": "r²SCAN, PBEsol, RPBE and optB86b-vdW put the migration barrier from 2.61 to 2.83 eV, a spread of 8% of r²SCAN's value."}, "rates": {"about": "Each is log₁₀ of a rate in s⁻¹, as ν exp(−E/kT) with that functional's energy. ν is 5.7 THz, the frequency in a sine-shaped well of the limiting hop's r²SCAN height, length and mass. That leaves out the entropy and the number of equivalent hops, which can add two or more decades, and an error of 0.1 eV is 0.75 decades at 400 °C.", "one pair's passages over the highest saddle": {"100 °C": {"r²SCAN": -23.6, "PBEsol": -25.5, "RPBE": -22.5, "optB86b-vdW": -23.5}, "400 °C": {"r²SCAN": -7.4, "PBEsol": -8.4, "RPBE": -6.8, "optB86b-vdW": -7.4}, "800 °C": {"r²SCAN": 0.1, "PBEsol": -0.5, "RPBE": 0.5, "optB86b-vdW": 0.1}}}, "the lowest form, in r²SCAN": {"form": "The guest is on a site of V, 0.1 Å from its centre. Empty site: V (2.8 Å from the guest).", "guest's nearest atoms' distances, Å": {"N": [2.0, 2.08, 2.08]}, "guest's Bader charge, e": -0.24, "guest's Bader volume, Å³": 17.0, "guest's moment, μB": 0.0, "relaxation volume, Å³": -1.0, "atoms around the guest (x y z from it, Å)": "N -0.78 1.36 1.24; N -0.81 -1.52 -1.15; N 1.73 -0.06 -1.15; V -2.39 1.34 0.07; V 0.03 2.75 0.07; V -2.35 -1.47 0.05; V 2.45 1.30 0.05; V -1.58 -0.11 2.30; V 0.89 1.32 2.30; V -1.61 -0.11 -2.29; V 0.90 1.34 -2.29; V 0.84 -1.46 -2.25; V 0.05 -2.88 0.05; V 2.47 -1.48 0.05; N -3.19 -0.08 -1.10; N 1.66 2.73 -1.10; N 1.65 -2.86 1.15"}, "the highest saddle, in r²SCAN": {"on a hop in which": "an atom of V moves 2.64 Å", "that atom's nearest atoms' distances, Å": {"N": [1.93, 2.25, 2.36], "V": [2.34, 2.36]}, "guest's nearest atoms' distances, Å": {"N": [2.03, 2.07, 2.14], "V": [2.63]}, "guest's Bader charge, e": -0.36, "guest's Bader volume, Å³": 16.0, "guest's moment, μB": 0.0, "relaxation volume, Å³": 0.4, "atoms around the guest (x y z from it, Å)": "N -0.88 1.45 1.10; N 1.72 0.00 -1.16; N -0.87 -1.51 -1.25; V 2.36 0.41 1.08; V -1.67 -0.05 2.16; V -2.40 -1.42 -0.03; V 0.04 2.80 -0.04; V 0.86 1.36 -2.29; V 0.65 1.46 2.30; V -2.44 1.39 -0.05; V 0.81 -1.43 -2.29; V 0.87 -1.49 2.23; V -1.63 -0.08 -2.35; V -0.07 -2.87 -0.05; V 2.42 -1.58 -0.16; N 1.62 2.79 -1.19; N 1.61 -2.87 1.07; N -3.25 -0.03 -1.19"}, "path": {"about": "Energies here are r²SCAN's with the quicker settings, over form A, which is the lowest with the final ones. These hops can be repeated without end, and each round advances the guest by 2.44 Å along [1 1 0] on average.", "forms": {"A": {"energy, eV": 0.0, "form": "The guest is on a site of V, 0.1 Å from its centre. Empty site: V (2.8 Å from the guest)."}, "B": {"energy, eV": 0.48, "form": "The guest is on a site of V, 0.06 Å from its centre. Empty site: V (3.9 Å from the guest)."}, "C": {"energy, eV": 0.31, "form": "The guest is on a site of V, 0.08 Å from its centre. Empty site: V (2.7 Å from the guest)."}, "D": {"energy, eV": 0.26, "form": "The guest is on a site of V, 0.06 Å from its centre. Empty site: V (2.8 Å from the guest)."}}, "hops": [{"from": "A", "to": "B", "in which": "an atom of V moves 2.77 Å", "top, eV": 2.69}, {"from": "B", "to": "C", "in which": "an atom of V moves 2.64 Å", "top, eV": 2.7}, {"from": "C", "to": "D", "in which": "the guest moves 2.78 Å", "top, eV": 1.91}, {"from": "D", "to": "A", "in which": "an atom of V moves 2.71 Å", "top, eV": 2.63}]}, "run_times": ["r²SCAN relaxation of the perfect supercell, in our DFT code (108 atoms): 55 s on 16 vCPUs (AMD EPYC).", "r²SCAN single points at the full cutoff, on the fine mesh with a search for lower electronic states, and on the coarse mesh, in our DFT code, 2 runs (107 to 108 atoms): 657 to 684 s each on 16 vCPUs (AMD EPYC).", "single points in PBEsol, RPBE, optB86b-vdW, in our DFT code, 2 runs (107 to 108 atoms): 103 to 105 s each on 8 vCPUs (AMD EPYC).", "relaxations of a reference crystal or molecule in each functional, in our DFT code, 8 runs (1 to 9 atoms): 7 to 49 s each on 8 vCPUs (AMD EPYC).", "a search for forms and paths with the learned potential PET-MAD-S 1.6, which only proposes structures (107 atoms): 540 s on 8 vCPUs (AMD EPYC).", "a stretch of the search for the lowest path, which is many r²SCAN relaxations and elastic bands, in our DFT code (107 atoms): 910 s on one H100.", "r²SCAN single points at the full cutoff, on the fine mesh with a search for lower electronic states, and on the coarse mesh, in our DFT code, 10 runs (107 to 108 atoms): 29 to 51 s each on one H100.", "single points in PBEsol, RPBE, optB86b-vdW, in our DFT code, 2 runs (107 to 108 atoms): 20 to 140 s each on one H100.", "a search for single sites' forms with the learned potential PET-MAD-S 1.6, which only proposes structures, 2 runs (107 to 108 atoms): 76 to 533 s each on 4 vCPUs (AMD EPYC).", "r²SCAN relaxations of one site, in our DFT code, 2 runs (107 to 108 atoms): 334 to 436 s each on 8 vCPUs (AMD EPYC, AMD EPYC 9755)."]}